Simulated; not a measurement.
{"formula": "C6H15AgF6N3P", "space_group": "P-1", "property": "orbital make-up of the electronic states", "method": {"name": "r²SCAN+rVV10, with Löwdin's projections of the states", "program": "our DFT code", "known_error": "In our tests on 61 crystals, our DFT code and VASP agreed within 0.05 eV on a centre and 1 point on a share nine times in ten, but another choice of orbitals often changes a share by 10 to 60% of itself, and typically moves a centre by 0.1 eV, or by 0.3 for an early metal's d and 0.7 for a metal's p."}, "notes": ["Our DFT code projects the states on free atoms' orbitals, made orthogonal by Löwdin's method, and our own script averages over energy, so counts and shares are approximate.", "A shell's centre is the mean energy of the middle 80% of its filled states, over all its element's atoms, and its marks are the means around their 10% and 90% points. Its count includes its share of the bonds, so a formally empty shell has one too.", "Energies are from the valence-band top, and states are counted down to −12 eV. A shell may have gaps between its marks, so its centre is a mean and needn't be a level. Weight in a distant band can pull a mark far out, and the centre too.", "The shares of the highest filled and the lowest empty state are means over any states that are degenerate with them. Those within 0.3 eV can differ, since a flatter band nearby can outweigh that state.", "The remaining notes are on the crystal's structure and ground state.", "r²SCAN+rVV10 puts Cu's and Ag's filled d levels too high, so such a compound's gap is typically 0.6 to 1.1 eV too narrow, and can close."], "caution": "Some of these results are doubtful; see the notes after them.", "values": {"filled_shells": {"Ag 4d": {"electrons_per_atom": 9.9, "centre_eV": -2.07, "lower_mark_eV": -3.6, "upper_mark_eV": -0.7}, "C 2p": {"electrons_per_atom": 2.9, "centre_eV": -5.5, "lower_mark_eV": -9.5, "upper_mark_eV": -2.9}, "P 3p": {"electrons_per_atom": 0.8, "centre_eV": -9.35, "lower_mark_eV": -9.5, "upper_mark_eV": -9.1}, "N 2p": {"electrons_per_atom": 4.1, "centre_eV": -5.6, "lower_mark_eV": -8.9, "upper_mark_eV": -1.3}, "H 1s": {"electrons_per_atom": 0.6, "centre_eV": -6.07, "lower_mark_eV": -10.0, "upper_mark_eV": -3.0}, "F 2p": {"electrons_per_atom": 5.4, "centre_eV": -6.11, "lower_mark_eV": -9.0, "upper_mark_eV": -4.3}}, "shares_within_0.3_eV_of_the_valence_band_top_percent": {"Ag 4d": 44, "N 2p": 37, "C 2p": 7, "H 1s": 5, "the rest": 8}, "shares_within_0.3_eV_of_the_conduction_band_bottom_percent": {"H 1s": 21, "C 2p": 9, "N 2p": 5, "F 2p": 2, "Ag 4d": 2, "the rest": 61}, "shares_of_the_highest_filled_state_percent": {"Ag 4d": 41, "N 2p": 38, "C 2p": 8, "H 1s": 5, "the rest": 9}, "shares_of_the_lowest_empty_state_percent": {"H 1s": 26, "C 2p": 8, "N 2p": 4, "F 2p": 3, "Ag 4d": 1, "the rest": 58}}, "structure": {"cell": {"a": 6.573, "b": 9.038, "c": 9.831, "alpha": 105.82, "beta": 100.1, "gamma": 97.55}, "sites": [["Ag", "2i", 0.1576, 0.2556, 0.3356], ["C", "2i", 0.2511, 0.5939, 0.6171], ["C", "2i", 0.3449, 0.7671, 0.6869], ["C", "2i", 0.3981, 0.4888, 0.657], ["C", "2i", 0.4155, 0.8051, 0.8504], ["C", "2i", 0.4474, 0.3031, 0.1012], ["C", "2i", 0.4548, 0.5249, 0.8215], ["P", "2i", 0.1744, 0.8166, 0.2223], ["N", "2i", 0.1848, 0.86, 0.6542], ["N", "2i", 0.2306, 0.2689, 0.1246], ["N", "2i", 0.2987, 0.3235, 0.5813], ["H", "2i", 0.1059, 0.5686, 0.6552], ["H", "2i", 0.1469, 0.3435, 0.0894], ["H", "2i", 0.1593, 0.1609, 0.0566], ["H", "2i", 0.1745, 0.8657, 0.5515], ["H", "2i", 0.2054, 0.5671, 0.4993], ["H", "2i", 0.1781, 0.2949, 0.6274], ["H", "2i", 0.2316, 0.9726, 0.7194], ["H", "2i", 0.2747, 0.7951, 0.8952], ["H", "2i", 0.3107, 0.4972, 0.8588], ["H", "2i", 0.4028, 0.2543, 0.6022], ["H", "2i", 0.4361, 0.282, -0.0153], ["H", "2i", 0.4384, 0.5494, 0.1479], ["H", "2i", 0.4821, 0.7963, 0.6423], ["H", "2i", 0.4577, 0.4892, 0.3816], ["H", "2i", 0.4987, 0.9267, 0.8959], ["F", "2i", 0.0779, 0.2112, 0.7902], ["F", "2i", 0.1428, 0.6708, 0.0775], ["F", "2i", 0.1508, 0.9345, 0.1253], ["F", "2i", 0.1958, 0.6983, 0.3199], ["F", "2i", 0.2054, 0.961, 0.3691], ["F", "2i", 0.4258, 0.8462, 0.2355]], "relaxed_in": "r²SCAN+rVV10", "starting_structure": "a measured one from the Crystallography Open Database"}, "ground_state": {"method": "r²SCAN+rVV10", "program": "our DFT code", "energy_above_hull_meV_per_atom": 100, "magnetic_order": "none"}, "notes_on_the_results": {"notes": ["What a shell has below the lowest energy that is counted, as in the 2s bands of N, O and F, is left out, so its count can be short. That limit may run through a band here, so the marks and centres of H 1s may depend on it.", "The rest of the states lies in shells that aren't named, such as most elements' outer s, or in no orbital, as between the atoms. At the conduction-band bottom it is so large that the named shells are a poor description. Most metals' empty p shells aren't projected on, so their neighbours' counts and shares take in part of that weight.", "The remaining notes are on the crystal's structure and ground state.", "Its volume ends 6% smaller than in the measured structure from which it began. The calculation leaves out thermal and zero-point expansion."]}, "run_times": {"this_property": ["Our DFT code, r²SCAN+rVV10 single point with density of states (64 atoms, 36 k-points, 378-point k-mesh for the density of states): 2.3 min on 16 vCPUs (AMD EPYC)."]}}